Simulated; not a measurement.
{"formula": "Ni2MnSi", "space_group": "I-4m2", "property": "magnetic ground state among collinear orders", "method": {"name": "r²SCAN", "program": "dft", "known_error": "On metals of V to Ni other than oxides and halides in our tests, it told rightly whether a magnet has a net moment or is an antiferromagnet in 82 of 96, made strong magnets' net moments 14% too large on average, and gave moments to 13 of 22 that have no magnetic order. Its competing phases and elements may have used any of our builds. Put on one zero, their energies agreed within 0.13 meV per atom in nine of ten, but about one magnetic run in fifty ended in another state."}, "notes": ["The moments are spins alone, and a site's is that within a sphere whose radius is about 0.4 of its atom's shortest bond.", "A label such as Ni1 counts that element's sites, in the structure's order.", "Plain r²SCAN's moments in the antiferromagnetic metals that we tested were about right where the measured ones are large, but 1 to 2 μB too high where those are about 2 μB or less. Plain r²SCAN also gives moments, small or large, to many metals that have no magnetic order."], "caution": "Some of these results are doubtful; see the notes after them.", "values": {"magnetic_order": "antiferromagnetic", "kind_of_order_is_decided_in_this_method": true, "net_moment_μB_per_formula_unit": 0.0, "site_moments_μB": {"Ni1": [0.11, -0.11], "Ni2": [0.32, -0.32], "Mn": [3.38, -3.38]}, "list_of_orders": [{"order": "spins opposed in half of the Mn–Mn pairs at 3.53 Å, half at 4.40 Å and all at 7.24 Å", "energy_meV_per_magnetic_atom": -10.3}, {"order": "the ground state's order (spins opposed in half of the Mn–Mn pairs at 3.53 Å, half at 4.40 Å and none at 7.24 Å)", "energy_meV_per_magnetic_atom": -9.3}, {"order": "parallel spins", "energy_meV_per_magnetic_atom": 0}, {"order": "spins opposed in half of the Mn–Mn pairs at 3.53 Å, 1/4 at 4.40 Å and none at 7.24 Å", "energy_meV_per_magnetic_atom": 28}, {"order": "spins opposed in all of the Mn–Mn pairs at 3.53 Å, half at 4.40 Å and all at 7.24 Å", "energy_meV_per_magnetic_atom": 135}]}, "structure": {"cell": {"a": 3.536, "c": 7.243}, "sites": [["Ni", "2a", 0, 0, 0], ["Ni", "2c", 0, 0.5, 0.25], ["Mn", "2b", 0, 0, 0.5], ["Si", "2d", 0, 0.5, 0.75]], "relaxed_in": "r²SCAN", "starting_structure": "a calculated one from the Alexandria database"}, "ground_state": {"method": "r²SCAN", "program": "dft", "energy_above_hull_meV_per_atom": 132}, "notes_on_the_results": {"notes": ["By their coarse meshes of k-points, the list's energies can be several meV off.", "Another structure of this formula, one from the Materials Project in space group Fm-3m, lies 58 meV per atom below the crystal.", "Spins are opposed in half of the Mn–Mn pairs at 3.54 Å and in half at 4.40 Å. The spins form (100) layers 1.8 Å apart, two up and two down.", "This is the lowest state found from nine collinear starts. The list's distances and energies, per Mn, are from rougher runs with fewer k-points, on the structure relaxed from parallel spins. With the two compared states relaxed and with the full k-points, this state lies 18.2 meV per Mn below parallel spins. The order that is lowest in the list ends 4.1 meV per Mn above this one. The list leaves out further states, from +42 up.", "In its magnetic order, a distortion strains the crystal by up to 1.8% and shifts atoms by up to 0.05 Å, which is averaged out in the structure that is given."]}}